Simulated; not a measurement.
{"formula": "YHS", "space_group": "P-6m2", "property": "relaxed structure and formation energy", "method": {"name": "r²SCAN", "program": "dft", "known_error": "On compounds other than oxides and halides in our tests, it missed measured formation enthalpies by 0.06 eV per atom and volumes by 1.6% on average. Its competing phases and elements may have used any of our builds. Put on one zero, their energies agreed within 0.13 meV per atom in nine of ten, but about one magnetic run in fifty ended in another state."}, "notes": ["A learned potential took the relaxation's first steps, and DFT finished it. No distortion of lower symmetry was looked for, except any that an order of spins or orbitals brings, so the crystal may be unstable against one.", "The hull is built from a list of measured and predicted phases of these elements, in the same method. Most of those were relaxed by a learned potential and then loosely by DFT, which in a few left the potential's cell as it was.", "In our tests the cohesive energies of 22 transition metals missed by 0.4 eV per atom on average, and a compound carries its elements' errors in proportion.", "The formation energy leaves out zero-point energy, which matters with so much hydrogen.", "The formation energy is relative to hcp Y (ferromagnetic in r²SCAN, unlike the real metal; the moments lower that metal by about 40 meV per Y atom), H₂ molecules and orthorhombic S₈.", "Our list of phases has no other structure of this formula, so none was compared.", "The gap in r²SCAN is typically 20 to 30% too narrow, by our tests."], "structure": {"cell": {"a": 3.745, "c": 3.749}, "sites": [["Y", "1a", 0, 0, 0], ["H", "1c", "1/3", "2/3", 0], ["S", "1f", "2/3", "1/3", 0.5]], "relaxed_in": "r²SCAN", "before_relaxation": {"source": "a calculated one, made by putting other elements into a structure from the Materials Project or the Crystallography Open Database and relaxing it with the learned potential PET-OMat", "space_group": "P-6m2", "cell": {"a": 3.749, "c": 3.763}, "sites": [["Y", "1a", 0, 0, 0], ["H", "1c", "1/3", "2/3", 0], ["S", "1f", "2/3", "1/3", 0.5]]}}, "values": {"formation_energy_eV_per_atom": -1.778, "energy_above_hull_meV_per_atom": 0, "cohesive_energy_eV_per_atom": 4.91, "band_gap_eV": 2.18, "gap_is_direct": false, "least_direct_gap_eV": 2.6, "density_g_per_cm3": 4.45, "volume_Å3_per_atom": 15.18, "magnetic_order": "none", "dimensions_of_bonding": 3, "is_polar": false, "nearest_neighbours_Å": {"Y–H": 2.16, "Y–S": 2.86}, "neighbours": {"Y": "3 H at 2.16 Å and 6 S at 2.86 Å", "H": "3 Y at 2.16 Å", "S": "6 Y at 2.86 Å"}, "shortest_distances_of_other_pairs_Å": {"Y–Y": 3.74}, "lowest_mixture_of_other_formulas": [{"formula": "Y2H4S", "space_group": "R-3m", "share_of_atoms": 0.583, "formation_energy_eV_per_atom": -1.186, "structure_is_from": "Alexandria"}, {"formula": "Y2S3", "space_group": "Ia-3", "share_of_atoms": 0.417, "formation_energy_eV_per_atom": -2.408, "structure_is_by_analogy": true}], "energy_above_that_mixture_meV_per_atom": -82}, "notes_on_the_results": {"notes": ["Through its 3 H and 6 S, Y shares faces with 8 Y, and corners with 12 Y.", "The Y₂S₃ in the mixture lies 9 meV per atom below a measured form, which is in space group P2_1/m (COD 4030479).", "The relaxed crystal is itself among the listed phases, one built by analogy with a form of YHSe.", "No moments survive from a start with parallel spins.", "The band gap is indirect, from A to Γ. The least direct gap lies at A."]}, "run_times": {"relaxation_and_ground_state": ["The learned potential PET-MAD, first guess at the structure, which DFT may not use (3 atoms): 14 s on 4 vCPUs (AMD EPYC).", "r²SCAN single point, 2 runs (3 atoms): 5 s (6×6×6 k-mesh, spin-polarised) and 5 s (10×10×10 k-mesh) on 4 vCPUs (Intel Xeon).", "r²SCAN relaxation (3 atoms, 6×6×6 k-mesh, 5 steps): 6 s on 4 vCPUs (AMD EPYC).", "r²SCAN single point with band energies, 2 runs (3 atoms, 6×6×6 k-mesh): 4 s (bands at 120 k-points) and 5 s (bands at 13 k-points) on 4 vCPUs.", "Together these used 2.6 vCPU-minutes."]}}